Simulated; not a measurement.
{"film": "amorphous In–W oxide (In:W = 14:1)", "atoms_in_a_cell": {"In": 56, "W": 4, "O": 96}, "method": "Plane-wave PAW calculations in our DFT code, on periodic amorphous cells of 52 to 72 metal atoms, which a learned potential quenched and r²SCAN relaxed. The other methods are single points there, and the nuclei are at rest. DD-PBE0 has 1/ε∞ of exact exchange, and HISS is a double range-separated hybrid. DD-RSH-CAM has Thomas and Fermi's range here, counting any filled outer d shells, which isn't fitted to ε(q) as the published method's is. In the gaps that share is 0.24 and that range 1.27 Å⁻¹, while for ε∞ DD-PBE0's share is 1.11 over r²SCAN's ε∞ of the cell. The structures are from the one k-point (¼, ¼, ¼), and the levels and masses from a 2×2×2 mesh that includes Γ. Permittivities are by perturbation theory, with the field on a shifted 2×2×2 mesh in r²SCAN, and at that one k-point in DD-PBE0, which lowered a hybrid's ε∞ by 1% in a cell of InGaZnO₄. The middle of the smooth cutoff is at 540 eV, or 510 in the hybrids and 570 in TASK, and the ageing's trials were at 330.", "film's_making": "The film is modelled by 6 cubic and periodic cells of 156 atoms, with no surface and no hydrogen of their own. They're fully oxidised (In at +3, W at +6), so no cation dopes them, and they have no carriers. A learned potential cooled each from a melt, at 30 K/ps from 1,900 to 700 K, at no pressure. Its cations began mixed at random, and cells so small can't show whether they would separate. 1 more of this film's cells was dropped for beginning to crystallise. r²SCAN relaxed the cells to zero pressure, though a cube keeps a shear stress, mostly of 1 to 2 GPa, and aged them: it put a vacancy (neutral, and +2) or a proton at each O, or a hydride beside each metal atom, relaxed, undid that and relaxed again, and kept forms that were over 0.04 eV lower with no O–O or metal–metal bond. A wider search can still find lower ones. A sputtered or ALD film isn't made so, and its structure may differ.", "definitions": "The gap is from the highest filled level to the lowest empty one. The former is a localised tail state, so it isn't a Tauc gap. An edge's zero is the electrostatic potential within 0.5 Å of the O nuclei, less the free atom's, as a mean. It depends on the PAW datasets, so only changes between films in one method mean anything. Those aren't band offsets, since the zero moves with O's neighbours, as a core level does. The mass is the mean of three at the conduction band's minimum, with no carriers. The ions' part is harmonic and at fixed strain, and one soft mode can raise it greatly, so a film's is its cells' median. A metal atom is bonded to each O within 2.65 Å for In and 2.55 Å for W. The number of atoms that a state is spread over is the inverse of the sum of their shares' squares. Bragg strength is the mean of the three largest |⟨exp(ik·r)⟩|², and crystal-like atoms are counted by Steinhardt's q₆, each for the more ordered of the cations and the anions. A cell that passed 0.35 or 25% was dropped.", "known_errors": "The following tests are of the same methods in amorphous In–Ga–Zn oxides, and not in this film. In one cell of InGaZnO₄, Γ alone gave gaps within 0.05 eV (1.1%) of this mesh's in r²SCAN, TASK, HSE06, PBE0, DD-RSH-CAM and G₀W₀, and finer meshes raised r²SCAN's ε∞ by 0.4%. G₀W₀'s gap there, at Γ, was 21% wider from HSE06 than from r²SCAN. Before any ageing, eight cells of InGaZnO₄ that were three times as large had mean gaps at Γ 11 ± 4% narrower in r²SCAN and 7 ± 2% in HSE06 than eight of 168 atoms (with standard errors). So the gap isn't converged in size, probably since a larger cell holds a deeper tail state. In r²SCAN those cells were 1.3 ± 0.8% denser, and their mean bonds 0.1 to 0.2% longer. For ten cells drawn at random across the films, r²SCAN in VASP (at 600 eV, with its own PAW datasets) gave gaps at Γ 1.2 to 2.7% narrower than our DFT code's, and pressures of 0.8 to 1.1 GPa, which our DFT code's stiffnesses turn into 0.8 to 1.2% more volume. With harder datasets, at 750 eV and Γ alone, one of them had −0.6 GPa.", "lab_check": "Measured amorphous oxides with Sn, Si or Mg were compared with the nearest of our films, or with a mean of two. Films with W, Al, Hf or any other added cation weren't checked, nor were any masses, edges or permittivities. Four densities, of In–Si and In–Sn oxides, were 7.2% off in r²SCAN (root mean square), and their changes by 60% of the measured ones, which misses our bars of 5 and 50%. In–Si's three were 5 to 9% too high and In–Sn's 4% too low, but they were measured in different ways. With no bar set, ours were 16 and 21% denser than an ALD Sn–Zn oxide and SnO₂ from solution. The peaks of nine In–O, Sn–O and Zn–O bond lengths were 0.8% off (root mean square), within our bar of 2%. Against six measured gaps of oxides with Sn or Mg, HSE06's were 17 to 45% too narrow (31% on average), which misses our bar of 15%, r²SCAN's 63% and TASK's 36%, while DD-RSH-CAM's were on average 18% too wide. HISS's and DD-PBE0's were 12 and 15% off, either way (root mean squares). No method gave the changes from film to film better than guessing none, though the papers' ways of reading a gap differ by about as much as their films do. A measured gap is an extrapolated onset, which leaves out the tail states that set these.", "cell": 1, "structure_in_r²SCAN": {"cube's_side_Å": 12.7245, "positions_Å": ["In 8.423 0.515 2.172", "In 10.860 5.808 8.350", "In 2.907 11.428 2.578", "In 0.985 7.229 6.830", "In 10.663 8.335 11.968", "In 10.877 6.502 1.932", "In 5.244 11.265 7.351", "In 1.597 1.401 3.830", "In 1.470 9.950 11.560", "In 4.059 7.704 11.191", "In 11.050 11.911 10.690", "In 5.465 0.897 3.947", "In 11.977 4.122 5.036", "In 10.795 7.531 5.518", "In 2.234 3.400 11.133", "In 1.402 6.285 3.807", "In 8.155 1.209 11.125", "In 2.036 0.909 0.415", "In 1.304 6.749 9.912", "In 1.183 3.761 7.621", "In 5.683 12.684 0.435", "In 4.788 1.437 10.074", "In 0.435 9.044 2.147", "In 0.171 3.994 1.769", "In 11.531 1.779 0.073", "In 7.564 9.039 6.311", "In 6.352 1.828 7.302", "In 7.954 3.872 9.412", "In 8.417 3.321 3.640", "In 4.810 4.982 8.833", "In 8.874 4.350 0.575", "In 7.372 5.632 6.744", "In 0.062 10.514 4.863", "In 11.675 5.311 11.722", "In 1.992 10.540 8.013", "In 0.036 0.542 6.924", "In 3.666 3.759 5.792", "In 3.351 0.634 6.347", "In 4.463 8.171 8.010", "In 5.902 3.807 11.874", "In 9.856 2.128 6.678", "In 6.422 10.043 2.723", "In 7.263 7.178 9.747", "In 12.191 11.747 1.172", "In 11.375 2.451 9.520", "In 3.551 9.490 5.058", "In 8.526 10.794 12.464", "In 7.993 12.238 5.296", "In 2.038 6.373 0.482", "In 8.431 10.363 9.255", "In 9.719 9.965 3.318", "In 11.869 8.960 9.171", "In 10.547 11.027 6.937", "In 11.173 0.912 3.909", "In 1.266 0.529 9.912", "In 8.273 6.545 3.762", "W 4.877 6.289 4.132", "W 5.123 10.560 10.540", "W 6.199 6.918 0.803", "W 3.857 3.725 2.142", "O 10.756 0.267 6.264", "O 10.992 0.735 1.812", "O 1.184 0.061 2.155", "O 2.788 8.367 6.678", "O 10.031 7.760 3.530", "O 2.152 4.892 2.008", "O 7.771 10.059 4.410", "O 0.156 0.173 12.038", "O 8.440 10.904 6.991", "O 2.072 2.287 5.785", "O 5.936 12.287 5.657", "O 12.676 2.682 3.500", "O 3.699 9.788 11.487", "O 10.748 9.766 5.302", "O 9.964 6.260 12.640", "O 5.940 6.657 7.983", "O 1.459 11.199 9.934", "O 2.693 2.359 2.213", "O 4.933 2.115 5.706", "O 1.776 10.060 3.808", "O 7.557 4.815 4.782", "O 12.651 5.885 0.731", "O 11.198 4.462 9.941", "O 1.900 7.864 11.644", "O 2.751 1.376 11.171", "O 1.856 0.306 7.860", "O 5.248 2.720 2.664", "O 8.321 10.208 1.740", "O 10.562 11.334 12.671", "O 8.150 3.333 11.484", "O 3.966 10.147 8.781", "O 6.851 7.368 11.947", "O 7.643 7.082 1.865", "O 4.382 12.161 10.580", "O 5.588 8.533 1.417", "O 0.885 2.731 9.532", "O 6.524 3.919 7.708", "O 3.471 6.709 9.391", "O 11.373 7.739 7.548", "O 5.566 8.593 10.030", "O 8.818 11.981 10.518", "O 5.476 9.308 6.462", "O 4.268 3.510 10.335", "O 0.523 5.695 8.253", "O 3.687 12.414 0.890", "O 4.473 10.266 3.403", "O 3.432 7.324 4.245", "O 5.114 5.682 2.385", "O 6.378 11.004 9.165", "O 1.739 7.544 2.189", "O 10.844 5.440 6.206", "O 11.980 0.443 9.083", "O 8.549 2.566 1.722", "O 10.578 10.575 8.935", "O 4.731 0.643 8.054", "O 10.215 2.713 4.702", "O 0.206 0.053 4.793", "O 6.295 12.275 2.412", "O 8.116 1.089 6.690", "O 11.730 7.125 10.390", "O 1.126 8.550 8.689", "O 8.021 8.561 8.382", "O 3.401 0.296 4.089", "O 4.044 3.828 0.351", "O 11.031 3.745 0.440", "O 9.517 12.212 3.747", "O 1.452 5.239 11.373", "O 0.859 2.711 0.164", "O 5.041 5.493 5.755", "O 7.873 0.086 0.212", "O 6.404 5.212 10.273", "O 6.805 4.999 0.567", "O 6.878 1.863 9.471", "O 12.158 2.719 6.917", "O 3.238 11.202 6.368", "O 8.689 5.740 8.604", "O 1.247 5.168 5.638", "O 3.237 4.095 7.757", "O 9.594 2.885 8.513", "O 0.203 7.851 4.973", "O 12.210 5.408 3.327", "O 8.518 7.240 5.817", "O 3.644 4.559 3.914", "O 12.084 9.796 11.090", "O 9.370 5.080 2.602", "O 6.226 7.444 4.220", "O 7.544 1.374 3.996", "O 1.221 10.458 0.825", "O 5.818 1.632 11.945", "O 11.405 8.408 1.166", "O 10.390 1.398 11.117", "O 4.298 6.519 0.082", "O 6.275 10.797 11.959", "O 8.956 9.183 11.130", "O 0.088 10.892 6.942", "O 11.803 10.521 2.917"], "greatest_shear_stress_from_being_held_cubic_GPa": 1.1}, "network_in_r²SCAN": {"percent_of_atoms_by_their_number_of_bonds": {"In": {"5": 30, "6": 68, "7": 2}, "W": {"5": 25, "6": 75}, "O": {"2": 7, "3": 30, "4": 60, "5": 2}}, "bonds'_quartiles_Å": {"In–O": [2.119, 2.174, 2.244], "W–O": [1.798, 1.864, 2.071]}, "percent_of_linked_polyhedra_that_share": {"a corner": 63, "an edge": 37, "a face": 0}, "radius_of_a_cell's_widest_void_to_the_nuclei_Å": 2.4, "Bragg_strength": 0.2, "percent_of_crystal-like_atoms": 0, "mean_Bader_charges_e": {"In": 1.94, "W": 3.08, "O": -1.26}}, "edge_states_in_HSE06": {"highest_filled": {"atoms_that_it_is_spread_over": 6, "percent_on": {"In": 5, "W": 0, "O": 95}}, "lowest_empty": {"atoms_that_it_is_spread_over": 138, "percent_on": {"In": 46, "W": 1, "O": 54}}}, "warnings_on_these_values": ["permittivities: soft_polar_mode", "DD-PBE0's ε∞: coarse_field_mesh"], "values": {"gap, in eV": {"r²SCAN": 1.28, "TASK": 2.16, "HSE06": 2.22, "HISS": 3.15, "DD-PBE0": 2.82, "DD-RSH-CAM": 3.52}, "valence edge against a reference at the O atoms, in eV": {"r²SCAN": -10.34, "TASK": -10.86, "HSE06": -11.04, "HISS": -12.06, "DD-PBE0": -11.38, "DD-RSH-CAM": -12.09}, "conduction edge against a reference at the O atoms, in eV": {"r²SCAN": -9.05, "TASK": -8.7, "HSE06": -8.82, "HISS": -8.92, "DD-PBE0": -8.55, "DD-RSH-CAM": -8.57}, "electron's effective mass, in m₀": {"r²SCAN": 0.232, "TASK": 0.28, "HSE06": 0.248}, "optical permittivity ε∞": {"r²SCAN": 4.54, "DD-PBE0": 4.12}, "ions' part of the static permittivity": {"r²SCAN": 13.7}, "density, in g/cm³": {"r²SCAN": 7.01}, "mean In–O bond, in Å": {"r²SCAN": 2.195}, "mean W–O bond, in Å": {"r²SCAN": 1.937}, "mean number of bonds of In": {"r²SCAN": 5.71}, "mean number of bonds of W": {"r²SCAN": 5.75}, "mean number of bonds of O": {"r²SCAN": 3.57}}, "ageing_in_r²SCAN": {"trials": 665, "distinct_lower_forms_found,_summed_over_their_rounds": 5, "lower_forms_taken": 1, "each_cell's_fall_in_energy_eV": [1.57], "like_trials_afterwards_at_random_sites": 24, "falls_of_over_0.04_eV_in_those": []}, "note_on_the_runs": "A run of the ageing, or of its test, holds up to about 50 relaxations, of which only the longest gives the steps and atoms below. A figure in a warning there is one run's.", "run_times": ["anneals by molecular dynamics, and relaxations with a learned potential, and not DFT, 3 runs (156 atoms): 48 to 339 s each on one shared H100.", "r²SCAN relaxation of the atoms and the volume, in our DFT code, 2 runs (156 atoms): 48 to 68 s each on 16 vCPUs (AMD EPYC).", "rough r²SCAN relaxations that age the cell, in our DFT code, 222 runs (155 to 157 atoms): 218 to 1,615 s each on 8 vCPUs (AMD EPYC, Intel Xeon).", "r²SCAN relaxations of the ageing's lower forms, in our DFT code (156 atoms): 51 s on 16 vCPUs (AMD EPYC).", "permittivities by perturbation theory, in r²SCAN and then DD-PBE0, in our DFT code (156 atoms): 82 s on one H100.", "single points in r²SCAN, TASK, HSE06, HISS, DD-PBE0, DD-RSH-CAM, with the search for lower states, in our DFT code (156 atoms): 174 s on one H100.", "effective masses by perturbation theory, in r²SCAN, TASK and HSE06, in our DFT code (156 atoms): 28 s on one H100.", "r²SCAN relaxations that test the cell's ageing, in our DFT code (155 atoms): 3,013 s on 16 vCPUs (Intel Xeon)."]}